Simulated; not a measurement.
{"property": "hyperfine couplings of a paramagnetic defect, as ESR and ENDOR would see them", "host": "bixbyite In₂O₃", "formula": "In2O3", "defect": "Tc on a site of In", "symbol": "Tc_In", "charge": 2, "spin_S": "1", "lies_on": "site 2 of In's 2 kinds (6 O at a mean 2.19 Å in the crystal)", "method": "Every coupling is calculated by DFT, and not measured, in the plane-wave PAW program VASP 6.6.1 (a patched build), with the tensors as in Szász, Hornos, Marsman and Gali (Phys. Rev. B 88, 075202). Each is under its method's name: the screened hybrid HSE06; DD-PBE0, an unscreened hybrid with a share of 1/ε∞ = 0.232 of exact exchange (with ε∞ from r²SCAN in our DFT code); the meta-GGA r²SCAN; or the GGA PBEsol. With less exact exchange a trapped carrier tends to spread further. The cell has 160 sites, on r²SCAN's lattice from our DFT code, with the Γ point alone, a cutoff of 400 eV and the PAW files In_d, O and Tc_sv_GW. The starting structure and the spin came from an earlier search over sites, shapes and spins, in r²SCAN and HSE06 in our DFT code. HSE06 relaxed it at that spin, aiming at forces under 0.05 eV/Å. Each method was then made self-consistent at that one structure and spin, from HSE06's orbitals. The contact term includes VASP's perturbative term for the core's polarisation at O and Tc, which VASP finds with a GGA's potential in every method. It leaves out the frozen core's polarisation at In. No zero-field splitting is given, since this method can't give one for spins on heavier atoms or on separate anions. The calculation is scalar-relativistic, with no spin–orbit coupling, and so has no g shift and no orbital term. It has no vibrations either. Nuclear spins, moments and abundances are from EasySpin's table, after Stone (IAEA INDC(NDS)-0658 and 0650).", "lab_check": "For transition-metal guests' own nuclei, the method missed its check against 28 measured couplings: HSE06's median error in a coupling's size was 39%, with 8 within 30%. DD-PBE0's was 39%, r²SCAN's 51% and PBEsol's 48%. Even the 16 d³ and d⁵ ions of V to Fe, which have little orbital moment, were all too small in size in HSE06, by 30 to 57%. The 5 d⁷ and d⁸ ions of Co, Ni and Cu, whose orbital term is left out, were all too large, by 15 to 216%. For nuclei other than transition-metal guests' own, the method passed its check against 73 measured couplings of 45 centres: HSE06's median error in a coupling's size was 7%, with 65 within 30%. DD-PBE0's was 7%, r²SCAN's 10% and PBEsol's 19%. HSE06's median error in 16 measured quadrupole couplings' sizes was 8%, and 58 of 71 centres had the point group of their source's model. Signs weren't checked, and many of the measured values were read from abstracts or from others' tables. Another 8 measured centres have no finished calculation.", "known_error": "In tests in HSE06 on a few centres, the largest coupling of the atom with the most spin changed by up to 7% in a cell twice as large (5 centres, in SiC, AlN, Si₃N₄ and HfO₂), by up to 3% with a higher cutoff and finer grids (9 centres), and by under 1% when relaxed further (10). In the first two of those tests, weaker couplings changed by up to 11% and 6%. All of those were at the Γ point. For five more centres in smaller cells of InGaZnO₄, In₂O₃ and ZnO, three of them at a mean-value point, the higher cutoff and finer grids changed none by over 4%. In narrower gaps the spin reaches further, and the errors are larger: for Se⁺ in Si, in PBEsol, 512 sites on a mesh changed the nearest Si's coupling by about 20%, and a weaker one by over a factor of two. Each PAW file was tested on a few small radicals or free ions, against all-electron X2C in PySCF in the same functional, with the coupling's operator by our own code. Each isotope below has VASP's error in a for the worst test with s-like spin, and for the worst with pure p or d spin, whose a comes from polarisation alone, where there was such a test. Those errors are percentages of the all-electron HSE06 value, and a positive one lies on the side away from zero. With p or d spin, much of r²SCAN's and PBEsol's difference from HSE06 in a is this error in the core's treatment, so b and the atoms' spins compare the functionals more fairly. The field gradients weren't tested in that way. Quadrupole couplings of B, Zn, Ga, Ge and In may be somewhat off. Searching 47 defects again, with three times the random moves, found a state that was over 0.1 eV lower at 5 of their 154 stable charges (3%), all in oxides.", "definitions": "Couplings are for H = S·A·I, with the state's whole spin S, and include the sign of the isotope's magnetic moment. The isotropic part a is the contact term. The axial part b is half of the dipolar principal value of largest size, so an axial tensor has a + 2b along its axis and a − b across it. At g = 2, 28.0 MHz splits a line by 1 mT. Vzz is the electric field gradient's principal value of largest size, and η is |Vxx − Vyy|/|Vzz|. In the methods other than HSE06, b and Vzz are from the principal values whose axes lie nearest to HSE06's. An atom's spin is the net spin, in electrons, of all the space that is nearer to it than to any other atom, so a vacancy's is shared among its neighbours. The parts by angular momentum are those within its PAW sphere, which misses much of a diffuse orbital and can take in some of a neighbour's. Places are in Å from the defect's middle. They and the axes are in the Cartesian frame of the primitive cell below. A small v is a vacancy.", "notes": ["Spin lies in the d shell of Tc. Except in high-spin d⁵ and octahedral d³, the missing orbital term can change its couplings by up to a factor of three, or even their sign."], "structure_in_HSE06": {"in_words": "One Tc lies on a 6-fold site of In, with 6 O at 1.90 to 2.13 Å.", "atoms_as_element_x_y_z_spin": ["Tc 0.00 0.00 0.00 1.57", "O -0.64 -1.16 -1.36 0.06", "O -0.64 1.16 1.36 0.06", "O 1.38 0.88 -1.00 0.09", "O 1.38 -0.88 1.00 0.09", "O -1.22 1.34 -1.13 0.02", "O -1.22 -1.34 1.13 0.02"]}, "spin_on_all_atoms_by_element": {"HSE06": {"In": 0.05, "O": 0.38, "Tc": 1.57}, "DD-PBE0": {"In": 0.05, "O": 0.39, "Tc": 1.56}, "r²SCAN": {"In": 0.06, "O": 0.42, "Tc": 1.52}, "PBEsol": {"In": 0.12, "O": 0.54, "Tc": 1.34}}, "isotopes": {"⁹⁹Tc": {"I": "9/2", "γ/2π_MHz/T": 9.629, "Q_barn": -0.129, "natural_abundance_percent": 0.0, "tests_on_radicals": {"with pure d spin": {"all_electron_a_in_HSE06_MHz": -621, "VASP's_error_percent": {"HSE06": 1, "r²SCAN": 2, "PBEsol": 0}}}}, "¹¹⁵In": {"I": "9/2", "γ/2π_MHz/T": 9.386, "Q_barn": 0.77, "natural_abundance_percent": 95.71, "tests_on_radicals": {"with s-like spin": {"all_electron_a_in_HSE06_MHz": 3007, "VASP's_error_percent": {"HSE06": -3, "r²SCAN": 0, "PBEsol": 1}}, "with pure p spin": {"all_electron_a_in_HSE06_MHz": -489, "VASP's_error_percent": {"HSE06": -3, "r²SCAN": 2, "PBEsol": -2}}, "VASP's_error_in_b_in_HSE06_percent": 0}}, "¹⁷O": {"I": "5/2", "γ/2π_MHz/T": -5.774, "Q_barn": -0.0256, "natural_abundance_percent": 0.038, "tests_on_radicals": {"with s-like spin": {"all_electron_a_in_HSE06_MHz": -275, "VASP's_error_percent": {"HSE06": 3, "r²SCAN": 15, "PBEsol": 6}}, "with pure p spin": {"all_electron_a_in_HSE06_MHz": -58.8, "VASP's_error_percent": {"HSE06": 5, "r²SCAN": 69, "PBEsol": 19}}, "VASP's_error_in_b_in_HSE06_percent": 2}}}, "about_the_shells": "No symmetry was imposed on the runs. The approximate point group has those of the crystal's operations that keep the nearby atoms within 0.07 Å (0.2 Å in a flexible network, if its bonds match), and the main spins and their couplings within 15%, in HSE06 or on a mesh if one was run. Spins and tensors are averaged over it, since the supercell and its k-point often have less symmetry than the defect. Where they split like nuclei by more than that, the group found is too low. A shell is the nuclei of one element that lie about as far from the defect's middle and whose principal values match within about 5% of the largest, by symmetry or by chance. Its values are their mean, and its place, neighbours and axis are those of one of them. Only the defect's own atoms, those with the most spin and the most strongly coupled are given, and none that lies nearly as close to the defect's image in the next cell. The values are for one frozen structure, whose spin can be gathered on fewer atoms than ESR finds. A real centre that hops or tunnels between like distortions shows their average, and one on another of the host's sites may differ.", "approximate_point_group": "C2", "shells": [{"nucleus": "⁹⁹Tc", "count": 1, "role": "the defect's own and the one with the most spin in HSE06", "place_Å": "0.00 0.00 0.00", "neighbours": "6 O at 1.90 to 2.13 Å", "spin_on_each_atom": {"HSE06": 1.569, "DD-PBE0": 1.561, "r²SCAN": 1.52, "PBEsol": 1.339}, "spin_in_its_sphere_in_HSE06": {"s": 0.007, "p": 0.005, "d": 1.508, "f": 0.001}, "isotropic_a_MHz": {"HSE06": -319, "DD-PBE0": -327, "r²SCAN": -302, "PBEsol": -179}, "core's_part_of_a_in_HSE06_MHz": -80.7, "axial_b_MHz": {"HSE06": 44.4, "DD-PBE0": 44.2, "r²SCAN": 39.6, "PBEsol": 37.6}, "principal_values_in_HSE06_MHz": [-387, -339, -230], "axis_of_b_in_HSE06": "0.00 0.73 -0.68", "quadrupole_coupling_eQVzz/h_MHz": {"HSE06": 41.3, "DD-PBE0": 41.0, "r²SCAN": 37.5, "PBEsol": 34.0}, "η_in_HSE06": 0.05}, {"nucleus": "¹¹⁵In", "count": 2, "place_Å": "0.29 2.20 -2.55", "from_the_nearest_atom_with_the_most_spin_Å": 3.38, "neighbours": "6 O at 2.12 to 2.31 Å", "spin_on_each_atom": {"HSE06": 0.008, "DD-PBE0": 0.008, "r²SCAN": 0.009, "PBEsol": 0.014}, "spin_in_its_sphere_in_HSE06": {"s": 0.005, "p": 0.004, "d": 0.001}, "isotropic_a_MHz": {"HSE06": 64.6, "DD-PBE0": 65.9, "r²SCAN": 84.3, "PBEsol": 131}, "axial_b_MHz": {"HSE06": 2.79, "DD-PBE0": 2.83, "r²SCAN": 2.88, "PBEsol": 3.37}, "principal_values_in_HSE06_MHz": [70.2, 62.0, 61.7], "axis_of_b_in_HSE06": "0.01 -0.59 0.81", "quadrupole_coupling_eQVzz/h_MHz": {"HSE06": 131, "DD-PBE0": 131, "r²SCAN": 125, "PBEsol": 127}, "η_in_HSE06": 0.81}, {"nucleus": "¹¹⁵In", "count": 2, "place_Å": "-2.26 -0.04 2.54", "from_the_nearest_atom_with_the_most_spin_Å": 3.4, "neighbours": "6 O at 2.15 to 2.34 Å", "spin_on_each_atom": {"HSE06": 0.007, "DD-PBE0": 0.007, "r²SCAN": 0.008, "PBEsol": 0.013}, "spin_in_its_sphere_in_HSE06": {"s": 0.004, "p": 0.003, "d": 0.001}, "isotropic_a_MHz": {"HSE06": 57.1, "DD-PBE0": 58.0, "r²SCAN": 75.1, "PBEsol": 137}, "axial_b_MHz": {"HSE06": 1.79, "DD-PBE0": 1.81, "r²SCAN": 1.81, "PBEsol": 1.97}, "principal_values_in_HSE06_MHz": [60.6, 55.4, 55.1], "axis_of_b_in_HSE06": "0.77 0.13 -0.63", "quadrupole_coupling_eQVzz/h_MHz": {"HSE06": 199, "DD-PBE0": 199, "r²SCAN": 187, "PBEsol": 191}, "η_in_HSE06": 0.36}, {"nucleus": "¹¹⁵In", "count": 2, "place_Å": "-2.25 2.54 0.31", "from_the_nearest_atom_with_the_most_spin_Å": 3.41, "neighbours": "6 O at 2.10 to 2.37 Å", "spin_on_each_atom": {"HSE06": 0.005, "DD-PBE0": 0.005, "r²SCAN": 0.005, "PBEsol": 0.004}, "spin_in_its_sphere_in_HSE06": {"s": 0.003, "p": 0.002}, "isotropic_a_MHz": {"HSE06": 40.1, "DD-PBE0": 40.7, "r²SCAN": 50.6, "PBEsol": 27.5}, "axial_b_MHz": {"HSE06": 1.48, "DD-PBE0": 1.5, "r²SCAN": 1.49, "PBEsol": 1.43}, "principal_values_in_HSE06_MHz": [43.1, 38.8, 38.5], "axis_of_b_in_HSE06": "0.74 -0.67 0.02", "quadrupole_coupling_eQVzz/h_MHz": {"HSE06": -82.2, "DD-PBE0": -82.2, "r²SCAN": -78.5, "PBEsol": -80.8}, "η_in_HSE06": 0.64}, {"nucleus": "¹⁷O", "count": 2, "place_Å": "-0.64 -1.16 -1.36", "from_the_nearest_atom_with_the_most_spin_Å": 1.9, "neighbours": "1 Tc at 1.90 Å and 3 In at 2.33 to 2.37 Å", "spin_on_each_atom": {"HSE06": 0.06, "DD-PBE0": 0.062, "r²SCAN": 0.066, "PBEsol": 0.079}, "spin_in_its_sphere_in_HSE06": {"p": 0.028}, "isotropic_a_MHz": {"HSE06": -1.76, "DD-PBE0": -1.7, "r²SCAN": -4.65, "PBEsol": -2.1}, "core's_part_of_a_in_HSE06_MHz": 2.74, "axial_b_MHz": {"HSE06": -5.96, "DD-PBE0": -5.94, "r²SCAN": -5.79, "PBEsol": -5.23}, "principal_values_in_HSE06_MHz": [-13.7, 8.38, 0.02], "axis_of_b_in_HSE06": "0.01 0.75 -0.66", "quadrupole_coupling_eQVzz/h_MHz": {"HSE06": -5.06, "DD-PBE0": -5.01, "r²SCAN": -4.81, "PBEsol": -4.24}, "η_in_HSE06": 0.62}, {"nucleus": "¹¹⁵In", "count": 2, "place_Å": "2.88 2.57 -0.32", "from_the_nearest_atom_with_the_most_spin_Å": 3.87, "neighbours": "6 O at 2.12 to 2.36 Å", "spin_on_each_atom": {"HSE06": 0.002, "DD-PBE0": 0.002, "r²SCAN": 0.003, "PBEsol": 0.002}, "spin_in_its_sphere_in_HSE06": {"s": 0.001, "p": 0.001, "d": 0.001}, "isotropic_a_MHz": {"HSE06": 10.1, "DD-PBE0": 10.3, "r²SCAN": 13.9, "PBEsol": 2.62}, "axial_b_MHz": {"HSE06": 0.99, "DD-PBE0": 1.0, "r²SCAN": 1.04, "PBEsol": 1.01}, "principal_values_in_HSE06_MHz": [12.0, 9.1, 9.05], "axis_of_b_in_HSE06": "0.70 0.70 0.13", "quadrupole_coupling_eQVzz/h_MHz": {"HSE06": 234, "DD-PBE0": 234, "r²SCAN": 224, "PBEsol": 229}, "η_in_HSE06": 0.4}, {"nucleus": "¹¹⁵In", "count": 2, "place_Å": "0.35 2.91 2.54", "from_the_nearest_atom_with_the_most_spin_Å": 3.87, "neighbours": "6 O at 2.10 to 2.32 Å", "spin_on_each_atom": {"HSE06": 0.001, "DD-PBE0": 0.001, "r²SCAN": 0.001, "PBEsol": 0.002}, "spin_in_its_sphere_in_HSE06": {"s": 0.001}, "isotropic_a_MHz": {"HSE06": 10.3, "DD-PBE0": 10.2, "r²SCAN": 13.1, "PBEsol": 17.8}, "axial_b_MHz": {"HSE06": 0.41, "DD-PBE0": 0.42, "r²SCAN": 0.44, "PBEsol": 0.48}, "principal_values_in_HSE06_MHz": [11.2, 10.1, 9.82], "axis_of_b_in_HSE06": "-0.02 0.62 0.78", "quadrupole_coupling_eQVzz/h_MHz": {"HSE06": -172, "DD-PBE0": -171, "r²SCAN": -163, "PBEsol": -163}, "η_in_HSE06": 0.68}, {"nucleus": "¹⁷O", "count": 2, "place_Å": "1.38 -0.88 1.00", "from_the_nearest_atom_with_the_most_spin_Å": 1.92, "neighbours": "1 Tc at 1.92 Å and 3 In at 2.31 to 2.36 Å", "spin_on_each_atom": {"HSE06": 0.089, "DD-PBE0": 0.09, "r²SCAN": 0.092, "PBEsol": 0.099}, "spin_in_its_sphere_in_HSE06": {"s": 0.001, "p": 0.053}, "isotropic_a_MHz": {"HSE06": -4.06, "DD-PBE0": -3.94, "r²SCAN": -7.54, "PBEsol": -3.46}, "core's_part_of_a_in_HSE06_MHz": 4.74, "axial_b_MHz": {"HSE06": 4.08, "DD-PBE0": 4.06, "r²SCAN": 3.72, "PBEsol": 3.77}, "principal_values_in_HSE06_MHz": [-10.4, -5.88, 4.1], "axis_of_b_in_HSE06": "0.83 -0.13 0.54", "quadrupole_coupling_eQVzz/h_MHz": {"HSE06": 3.22, "DD-PBE0": 3.2, "r²SCAN": 3.1, "PBEsol": 2.88}, "η_in_HSE06": 0.68}], "agreement_between_methods": {"about": "Each is against HSE06. The overlap is 1 − Σ|s − s′|/Σ(|s| + |s′|) over all atoms, and is 1 where their spins are the same. The counts and the mean are over the shells above that have a principal value of 5 MHz or more in HSE06, and the mean is of the changes' sizes, in the principal value whose axis lies nearest to that of HSE06's largest. DD-PBE0 has nearly HSE06's share of exact exchange in this host, so their agreement is little test.", "DD-PBE0": {"overlap_of_the_atoms'_spins": 1.0, "shells_with_the_same_sign_of_a": "8 of 8", "same_strongest_shell": true, "mean_change_in_the_largest_principal_value_percent": 2}, "r²SCAN": {"overlap_of_the_atoms'_spins": 0.98, "shells_with_the_same_sign_of_a": "8 of 8", "same_strongest_shell": true, "mean_change_in_the_largest_principal_value_percent": 25}, "PBEsol": {"overlap_of_the_atoms'_spins": 0.88, "shells_with_the_same_sign_of_a": "8 of 8", "same_strongest_shell": true, "mean_change_in_the_largest_principal_value_percent": 54}}, "host_crystal": {"space_group": "Ia-3", "primitive_cell_Å": ["5.0785 5.0785 5.0785", "5.0785 -5.0785 -5.0785", "-5.0785 5.0785 -5.0785"], "supercell_matrix": [[-1, 1, 0], [-1, -1, -2], [-1, -2, -1]], "nearest_image_Å": 14.4}, "run_times": ["a rough start in PBEsol or PBEsol+U, an HSE06 relaxation, and the couplings in HSE06 and then in the three other methods, in VASP (160 atoms): 9,000 s on 32 vCPUs (Intel Xeon)."]}